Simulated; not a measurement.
{"formula": "La4N2Se3", "space_group": "Pnma", "property": "spin–orbit splittings at the band edges", "method": {"name": "r²SCAN with spin–orbit coupling", "program": "dft", "known_error": "In our tests on 11 semiconductors with no atom heavier than tellurium, r²SCAN's split-off energies were typically 5% under the measured ones (in Carrier and Wei, arXiv:cond-mat/0403409), while its gaps are usually too narrow, and its spin splittings have had only one test against measurement (Sakano et al., arXiv:1205.3005)."}, "notes": ["The bands, and so the gap, were made self-consistent with spin–orbit coupling, with no atom moved.", "The crystal has an inversion, which with time reversal keeps every level twofold, so no band's spins are split.", "Coordinates of k are in the reciprocal axes of the conventional cell.", "The remaining notes are on the crystal's structure and ground state.", "The gap in r²SCAN+rVV10 is typically 20 to 30% too narrow, by our tests."], "values": {"r²SCAN_gap_without_the_coupling_eV": 1.89, "r²SCAN_gap_with_the_coupling_eV": 1.88, "valence_top_at": "Γ", "conduction_bottom_at": "near k = (0.35, 0, 0)", "valence_spin_splitting_meV": 0, "valence_spin_splitting_coefficient_α_eV_Å": 0, "conduction_spin_splitting_meV": 0, "conduction_spin_splitting_coefficient_α_eV_Å": 0}, "structure": {"cell": {"a": 7.109, "b": 11.516, "c": 11.022}, "sites": [["La", "4c", 0.102, 0.25, 0.1664], ["La", "4c", 0.2103, 0.25, 0.5322], ["La", "8d", 0.159, 0.0521, 0.8846], ["N", "8d", 0.0555, 0.6214, 0.964], ["Se", "4c", 0.4222, 0.25, 0.7648], ["Se", "8d", 0.0627, 0.5806, 0.6356]], "relaxed_in": "r²SCAN+rVV10", "starting_structure": "a guess, made by putting other elements into another crystal's structure, and relaxing or resizing it with learned potentials"}, "ground_state": {"method": "r²SCAN+rVV10", "program": "dft", "energy_above_hull_meV_per_atom": 0, "magnetic_order": "none"}, "notes_on_the_results": {"notes": ["Without the coupling, neither edge is a threefold level that lies clear of the other bands, so no split-off energy is given."]}, "run_times": {"this_property": ["r²SCAN single point (36 atoms, 12 k-points): 83 s on 4 vCPUs (Intel Xeon).", "r²SCAN single point (36 atoms, 54 k-points): 43 s on 16 vCPUs (Intel Xeon).", "r²SCAN single point with band energies, 6 runs (36 atoms, 12 k-points): from 19 s (bands at 10 k-points) to 58 s (bands at 46 k-points) on 16 vCPUs (Intel Xeon), summing to 3.3 min.", "r²SCAN+SOC single point with band energies (36 atoms, 12 k-points, with a search for the band edges over many further k-points): 2.9 min on 16 vCPUs (Intel Xeon).", "Together these used 1.9 vCPU-hours."]}}